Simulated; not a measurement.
{"formula": "Ca3UNp2N6", "space_group": "C2/m", "property": "Bader charges", "method": {"name": "r²SCAN, with Bader's analysis of the density", "program": "our DFT code", "known_error": "In our tests on over 100 crystals, our DFT code's and VASP's mean charges of an element differed by 0.01 e in the median, and by about 0.3 e at most, in perchlorates, where our DFT code's match a calculation with all the electrons."}, "notes": ["Sites are numbered by element in the order of the structure's list, and are given only where an element's atoms differ by 0.05 e or more.", "A range is over the atoms of one site, which the magnetic order or its distortion makes unlike.", "A Bader charge is not an oxidation state: in a salt it's usually smaller, and in an alloy it also counts how the atoms share the space.", "Our own script averages the atoms' charges, and gives any maximum of the density on a bond between two like atoms of a non-metal or metalloid to those atoms.", "Electrons between the atoms, as in an electride, count as an atom's unless the density has a maximum there.", "The values leave out spin–orbit coupling.", "The remaining notes are on the crystal's structure and ground state.", "A partly filled 5f shell has several states in r²SCAN, and a calculation can end in one that is up to 0.1 eV per atom above the lowest, with another gap and another ranking of the magnetic orders. In our tests, r²SCAN's volumes for metals with moments on uranium, plutonium or americium ran from 6% too small to 15% too large. In our tests against measurement, r²SCAN bound U₂N₃ too strongly, by 0.12 to 0.15 eV per atom, though it had UN's formation energy right.", "The ground state's moments on uranium and neptunium are the spins alone, without the orbital moments that spin–orbit coupling brings. The real moments on uranium and neptunium, and their order, may be quite different, and in many such metals they vanish.", "DFT can miss strong correlation in the 5f bands of uranium and neptunium, so the real states at the Fermi level may be quite different.", "r²SCAN can give a metal moments that are too large, or that the real one lacks, and can choose the wrong order."], "caution": "The crystal's structure or ground state is in some doubt; see the notes after the results.", "structure": {"cell": {"a": 6.092, "b": 10.55, "c": 6.058, "beta": 109.6}, "sites": [["Ca", "2a", 0, 0, 0], ["Ca", "4g", 0, 0.3346, 0], ["U", "2d", 0, 0.5, 0.5], ["Np", "4h", 0, 0.1668, 0.5], ["N", "4i", 0.252, 0, 0.7172], ["N", "8j", 0.2334, 0.3398, 0.72]], "relaxed_in": "r²SCAN", "starting_structure": "a calculated one from the Alexandria database"}, "values": {"mean_charges_e": {"Ca": 1.45, "U": 2.25, "Np": 1.98, "N": -1.76}, "charges_of_unlike_sites_e": {"Np": {"from": 1.91, "to": 2.04}}, "mean_basin_volumes_Å3": {"Ca": 12.5, "U": 16.5, "Np": 17.8, "N": 15.6}}, "ground_state": {"method": "r²SCAN", "program": "our DFT code", "energy_above_hull_meV_per_atom": 11, "magnetic_order": "ferromagnetic"}, "notes_on_the_results": {"notes": ["The remaining notes are on the crystal's structure and ground state.", "A distortion to a lower symmetry shifts atoms by up to 0.03 Å, which is averaged out in the structure that is given.", "Spin–orbit coupling takes the ground state's density of states at the Fermi level from 0.21 to 0.34 per eV per atom."]}, "run_times": {"this_property": ["Our DFT code, r²SCAN single point with Bader charges (24 atoms, 256 k-points, spin-polarised): 10 min on 16 vCPUs (Intel Xeon)."]}}